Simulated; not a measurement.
{"formula": "TlCl", "space_group": "Pm-3m", "property": "the elastic constants, and the bulk, shear and Young's moduli, in a hybrid", "method": {"name": "small strains in a hybrid, starting from the crystal as relaxed in HSEsol", "program": "dft", "run_in": "HSEsol", "as_run": ["The DFT code strained the relaxed crystal in HSEsol. Its stresses are corrected for a coarse k-mesh by runs of r²SCAN."], "in_general": "The crystal is strained slightly along each independent direction, in the hybrid that relaxed it and its own magnetic order. Each cell's atoms are relaxed on a coarse k-mesh, and r²SCAN's change of stress on a fine one corrects for that, except in a magnetic or correlated insulator, or where a strain nearly closes r²SCAN's gap. The moduli are Hill's means at 0 K. The DFT code relaxes the crystal and each strained cell's atoms, and gives the stresses. Our own scripts combine them and fit the constants."}, "notes": ["The DFT code strained the relaxed crystal in HSEsol. Its stresses are corrected for a coarse k-mesh by runs of r²SCAN."], "structure": {"cell": {"a": 3.784}, "sites": [["Tl", "1a", 0, 0, 0], ["Cl", "1b", 0.5, 0.5, 0.5]], "relaxed_in": "HSEsol", "starting_structure": "a measured one from the Crystallography Open Database"}, "values": {"bulk_modulus_in_GPa": 29, "shear_modulus_in_GPa": 12, "Young's_modulus_in_GPa": 31}, "notes_on_the_results": {"notes": ["Elastic constants in GPa (atoms relaxed under strains of about 1%): C₁₁ = 48.0, C₁₂ = 20.1, C₄₄ = 10.1.", "A polycrystal, by Hill's mean: bulk modulus 29.4 GPa, shear modulus 11.5 GPa, Young's modulus 30.5 GPa, Poisson's ratio 0.33.", "Held at the hybrid's lattice and not its own, and with its atoms relaxed, r²SCAN gives a bulk modulus of 34.7 GPa and a shear modulus of 13.6 GPa."]}, "run_times": {"this_calculation": ["r²SCAN relaxation in a fixed cell for the elastic constants, 3 runs (2 atoms, 500 k-points, 1 step): 3 to 6 s each on 4 vCPUs (AMD EPYC), summing to 15 s.", "HSEsol relaxation in a fixed cell for the elastic constants, 2 runs (2 atoms, 5×5×5 k-mesh, 1 step): 5 to 10 s each on 16 vCPUs (AMD EPYC).", "r²SCAN single point for the elastic constants, 4 runs (2 atoms): from 1 s (5×5×5 k-mesh) to 3 s (500 k-points) on 4 vCPUs (AMD EPYC), summing to 7 s.", "Together these used 5.5 vCPU-minutes."]}}